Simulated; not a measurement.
{"formula": "C10H8N6Se2Zn", "space_group": "Cmce", "property": "point defect", "of": {"defect": "O on N's site", "site": ["N", "8f", 0, 0.1021, 0.86]}, "method": {"name": "r²SCAN+rVV10 supercell at one k-point, searched from several starting structures in PBEsol, corrected for its size, and set against HSE06's band edges", "program": "VASP 6.6.1, with our DFT code for the band edges and the permittivity, our DFT code for the search for higher spins, and pydefect 0.10.1 for the correction"}, "notes": ["Charges from +1 to −1 were calculated, in a supercell of 108 atoms whose images lie 9.4 Å apart. There, at one mean-value k-point, away from Γ, VASP relaxed twelve defect structures with PBEsol, and then, with r²SCAN+rVV10, the best at each charge that the defect held. A relaxation stops, often at its first step in the second functional, once it is predicted to gain under 4 meV more in the first or 8 meV in the second, and that gain is counted. One that runs out of steps may have up to 50 meV left. The size correction (after Kumagai and Oba) uses a static permittivity of 3.9 to 5.6 by axis. Of two sites it is on the one that is lowest at a charge of +1, by 1.11 eV in PBEsol. Its other charges were started only there, and on another site its levels may differ.", "The remaining notes are on the crystal's structure and ground state.", "The gap in r²SCAN+rVV10 is typically 20 to 30% too narrow, by our tests."], "caution": "Some of these results are doubtful; see the notes after them.", "values": {"host_band_gap_eV": 3.03, "stable_charges": null, "transition_levels": [{"charges": "+1/0", "above_valence_band_eV": 2.1, "below_conduction_band_eV": 0.93}], "formation_energy_with_fermi_level_at_valence_band_top_eV": {"+1": -0.18, "0": 1.92}, "formation_energy_with_fermi_level_in_mid_gap_eV": 1.33, "growth_for_these_energies": {"chemical_potentials_from_elements_at_0_K_eV": {"O": -2.56, "N": -0.14}, "in_equilibrium_with": ["the phases into which the crystal would decompose, in its place", "elemental C", "solid NH₃ from the Materials Project", "solid C₃H₆N₆", "solid NH₄CH₂O₂N from the Materials Project"]}, "unpaired_electrons": {"+1": 0, "0": 1}, "capture_of_a_carrier": {"charge_before": 0, "captures": "hole", "zero_phonon_line_eV": 2.1, "relaxation_energy_eV": 1.45, "mean_phonon_energy_meV": 69, "huang_rhys_factor": 21.1, "classical_barrier_to_nonradiative_capture_eV": 0.07, "emission_peak_if_radiative_eV": null, "emission_width_at_300_K_eV": null}}, "structure": {"cell": {"a": 9.405, "b": 15.651, "c": 8.78}, "sites": [["Zn", "4a", 0, 0, 0], ["C", "8e", 0.25, 0.0254, 0.25], ["C", "8e", 0.25, 0.1962, 0.25], ["C", "8f", 0, 0.1194, 0.7293], ["C", "16g", 0.1728, 0.15, 0.1445], ["N", "8f", 0, 0.1021, 0.86], ["N", "16g", 0.1672, 0.0645, 0.1482], ["H", "8e", 0.25, 0.2654, 0.25], ["H", "8e", 0.25, 0.4563, 0.25], ["H", "16g", 0.1129, 0.1814, 0.0553], ["Se", "8f", 0, 0.1435, 0.5339]], "relaxed_in": "r²SCAN+rVV10", "starting_structure": "a measured one from the Crystallography Open Database"}, "ground_state": {"method": "r²SCAN+rVV10", "program": "our DFT code", "energy_above_hull_meV_per_atom": 270, "magnetic_order": "none"}, "notes_on_the_results": {"notes": ["Aligned by the mean electrostatic potential, HSE06's valence-band top lies 0.35 eV below r²SCAN+rVV10's, and its conduction-band bottom 0.45 eV above r²SCAN+rVV10's, whose gap is 2.23 eV with the supercell's settings. Unless it is said below, a deep level stays put while those edges move, so its depth changes by that edge's shift.", "It isn't known whether the defect can turn negative.", "At a charge of +1, it has 1 C at 1.18 Å, where N had 1 C at 1.18 Å. At a charge of 0, with one unpaired electron and 71% of the atoms' spin on one C and one Se, it has 1 C at 1.23 Å, where N had 1 C at 1.18 Å.", "By these energies the crystal can't form from H₂ and N₂ at 1000 K and 1 bar (−0.71 eV for H and −1.03 eV for N), so, of the growths that its competing phases allow, the one that needs the least of those gases is taken, whether or not it is the best. These energies put the crystal 270 meV per atom above its competing phases of other formulas, so it is taken as level with them, which narrows the chemical potentials' range or fixes them.", "Where a closed shell's last filled and first empty orbitals lay close in energy and were at least partly localised, our DFT code relaxed it in r²SCAN+rVV10 both without spin and as a triplet. For the charge of −1, where they lay 0.11 eV apart, the triplet puts an electron into the conduction band, and so isn't counted as a state of the defect; its total energy is 0.21 eV lower than the closed shell's. With the true, wider gap the defect might hold such a triplet, so the spin at −1 is unsure in r²SCAN+rVV10. No state with opposed spins and no net moment was sought.", "For the charge of −1 the higher spin is passed over only for how its spread carriers are counted. With the true, wider gap the defect might hold them otherwise than in r²SCAN+rVV10, and that spin might then be the lower. So the energy at a charge of −1 turns on that, and isn't settled. That leaves the list of stable charges unsettled.", "At a charge of 0 the defect can capture a hole from the valence-band top, which frees 2.10 eV. The atoms then move, by 4.4 amu^½ Å in mass-weighted distance, and give 1.45 eV to phonons, so the emission peaks at 0.65 eV. Of that relaxation, 0.15 eV is the correction for the cell's size, mostly for the ions' polarisation beyond it. The motion and its forces are only those within the cell. By the forces that set off that motion, the phonons' mean energy is 69 meV, and so the Huang–Rhys factor is 21. That makes the band 0.74 eV wide at half its height in the cold, and 0.80 eV at 300 K. The two states' parabolas cross 0.07 eV up, which is the classical barrier to capture without light. Any error in HSE06's gap passes into these energies. Stiff modes rule the phonons' mean energy, so the Huang–Rhys factor is a lower bound. By these energies so much of what the capture frees goes to phonons that it would hardly give light, so its peak and width are only for information. The hole is taken from its band's edge, though by this method it first traps itself in this crystal, by 0.58 eV, which would lower the zero-phonon line by as much. In our tests in GaN, this method's emission peaks were 0.15 to 0.9 eV too low.", "These numbers aren't settled, and are only for information. The charges that came out stable are +1 and 0. With the Fermi level at the valence-band top, the formation energy came out at 5.07 eV at a charge of −1.", "With the Fermi level less than 0.18 eV above the valence-band top its energy is below zero, so it would form until it had pushed the Fermi level back. No growth is in equilibrium with so unstable a crystal. Its own atoms' chemical potentials are on average 0.27 eV higher than those that are used, and one element's may be many times that, which would shift the formation energies, but not the levels.", "Only the nearest neighbours are listed, so longer bonds may be left out. HSE06 often makes so wide a gap too narrow, by a few tenths of an eV or, in the widest, by over 2 eV, so levels may lie further from one edge or both than is given, and one just inside the true gap may be missed. The edges' error also passes into the formation energies of charged states, and of those with a shallow or localised carrier.", "The remaining notes are on the crystal's structure and ground state.", "Its volume ends 6% smaller and its cell's b ends 6% shorter than in the measured structure from which it began. The calculation leaves out thermal and zero-point expansion."], "on_the_method": {"known_error": "Twenty donors' levels were 0.15 eV from measured ones on average, but the seven deeper than 0.1 eV were 0.4 off and the worst 1.4; formation energies were 0.5 eV off for Schottky and Frenkel pairs, nearly all in halides, and a like calculation of neutral oxygen vacancies was 0.8 eV off."}}, "run_times": {"this_property": ["Our DFT code, r²SCAN single point (54 atoms, 16 k-points): 18 s on 4 vCPUs (AMD EPYC).", "Our DFT code, r²SCAN single point (54 atoms, 72 k-points): 13 s on 16 vCPUs (AMD EPYC).", "Our DFT code, r²SCAN single point with band energies, 3 runs (54 atoms): from 12 s (36 k-points, bands at 4 k-points) to 19 s (16 k-points, bands at 59 k-points) on 16 vCPUs (AMD EPYC), summing to 48 s.", "Our DFT code, HSE06 single point with band energies (54 atoms, 3×3×3 k-mesh, bands at 4 k-points): 4.2 min on 32 vCPUs (AMD EPYC).", "Our DFT code, r²SCAN DFPT Γ-point phonons, permittivity and Born charges with their ground state (54 atoms, 3×3×3 k-mesh, further k-points of its own for the field's response): 2.5 min on 16 vCPUs (AMD EPYC).", "pydefect, finite-size charge corrections, 14 runs: 2 to 4 s each on 4 vCPUs (AMD EPYC), summing to 38 s.", "Our DFT code, r²SCAN+rVV10 relaxation of a supercell's atoms, to compare its spins, 2 runs (108 atoms, 1 k-point): 4.8 min (4 steps) and 10 min (spin-polarised, 6 steps) on 4 vCPUs (Intel Xeon).", "Its runs, timed or not, include those on the perfect crystal, and any on an element, but not those behind its hull of competing phases."]}}